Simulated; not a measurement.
{"formula": "MgMoO4", "space_group": "P2/c", "property": "electric field gradients and quadrupole couplings", "method": {"name": "r²SCAN", "program": "dft", "known_error": "In our tests on 74 crystals, 83 quadrupole couplings of various elements lay typically 10% from the measured ones, and within 25% four times in five, though small ones can be far off."}, "notes": ["The gradients are for atoms at rest. Vzz is the tensor's principal value of largest size. A coupling is the size of eQVzz/h, for the isotope's tabulated quadrupole moment Q (Stone, IAEA, INDC(NDS)-0833, 2021). A site's number counts its element's sites in the structure's order.", "The remaining notes are on the crystal's structure and ground state.", "The gap in r²SCAN is typically 20 to 30% too narrow, by our tests."], "caution": "Some of these results are doubtful; see the notes after them.", "values": {"sites": {"Mg": {"Vzz_1e21_V_per_m2": 0.55, "asymmetry": 0.44, "Vzz_axis": "along b", "isotope": "25Mg", "quadrupole_coupling_size_MHz": 2.65, "highest_NQR_line_MHz": 0.767}, "Mo": {"Vzz_1e21_V_per_m2": -10.3, "asymmetry": 0.99, "isotope": "95Mo", "quadrupole_coupling_size_MHz": 5.47, "highest_NQR_line_MHz": 1.45}, "O1": {"Vzz_1e21_V_per_m2": 1.47, "asymmetry": 0.36, "isotope": "17O", "quadrupole_coupling_size_MHz": 0.91, "highest_NQR_line_MHz": 0.266}, "O2": {"Vzz_1e21_V_per_m2": -3.44, "asymmetry": 0.97, "isotope": "17O", "quadrupole_coupling_size_MHz": 2.13, "highest_NQR_line_MHz": 0.567}}}, "structure": {"cell": {"a": 4.69, "b": 5.701, "c": 4.884, "beta": 89.97}, "sites": [["Mg", "2e", 0, 0.1768, 0.25], ["Mo", "2f", 0.5, 0.6895, 0.25], ["O", "4g", 0.2438, 0.1217, 0.5975], ["O", "4g", 0.2836, 0.3932, 0.0592]], "relaxed_in": "r²SCAN", "starting_structure": "a calculated one from the Materials Cloud three-dimensional crystals database, as copied in the data set Massive Atomic Diversity"}, "ground_state": {"method": "r²SCAN", "program": "dft", "energy_above_hull_meV_per_atom": 6, "magnetic_order": "none"}, "notes_on_the_results": {"notes": ["Where the asymmetry is near 1, Vzz's sign and axis say little.", "The remaining notes are on the crystal's structure and ground state.", "The crystal lies 6 meV per atom above another structure of this formula, a measured one (COD 2300504) in space group C2/m."]}, "run_times": {"this_property": ["r²SCAN single point with electric field gradients (12 atoms, 300 k-points): 14 s on 4 vCPUs (AMD EPYC)."]}}